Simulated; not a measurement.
{"formula": "RhSbSe4", "space_group": "C2/m", "property": "spin–orbit splittings at the band edges", "method": {"name": "r²SCAN with spin–orbit coupling", "program": "dft", "known_error": "In our tests on 11 semiconductors with no atom heavier than tellurium, r²SCAN's split-off energies were typically 5% under the measured ones (in Carrier and Wei, arXiv:cond-mat/0403409), while its gaps are usually too narrow, and its spin splittings have had only one test against measurement (Sakano et al., arXiv:1205.3005)."}, "notes": ["The bands, and so the gap, were made self-consistent with spin–orbit coupling, with no atom moved.", "The crystal has an inversion, which with time reversal keeps every level twofold, so no band's spins are split.", "Coordinates of k are in the reciprocal axes of the conventional cell."], "caution": "The crystal's structure or ground state is in some doubt; see the notes after the results.", "structure": {"cell": {"a": 11.935, "b": 3.738, "c": 6.463, "beta": 100.68}, "sites": [["Rh", "2a", 0, 0, 0], ["Sb", "2d", 0, 0.5, 0.5], ["Se", "4i", 0.1279, 0, 0.3518], ["Se", "4i", 0.3839, 0, 0.1098]], "relaxed_in": "r²SCAN+rVV10", "starting_structure": "a calculated one from the Alexandria database"}, "values": {"r²SCAN_gap_without_the_coupling_eV": 0.45, "r²SCAN_gap_with_the_coupling_eV": 0.41, "valence_top_at": "Γ", "conduction_bottom_at": "near k = (0.5, 0.5, −0.5)", "valence_spin_splitting_meV": 0, "valence_spin_splitting_coefficient_α_eV_Å": 0, "conduction_spin_splitting_meV": 0, "conduction_spin_splitting_coefficient_α_eV_Å": 0}, "ground_state": {"method": "r²SCAN+rVV10", "program": "dft", "energy_above_hull_meV_per_atom": 0, "magnetic_order": "none"}, "notes_on_the_results": {"notes": ["Without the coupling, neither edge is a threefold level that lies clear of the other bands, so no split-off energy is given.", "The remaining notes are on the crystal's structure and ground state.", "In r²SCAN+rVV10, a gap as narrow as this crystal's is often half the real one, or less."]}, "run_times": {"this_property": ["r²SCAN single point, 2 runs (6 atoms): 7 s (72 k-points) and 11 s (288 k-points) on 4 vCPUs (AMD EPYC).", "r²SCAN single point with band energies (6 atoms, 160 k-points, bands at 238 k-points): 9 s on 16 vCPUs (AMD EPYC).", "r²SCAN single point with band energies (6 atoms, 160 k-points, bands at 13 k-points): 10 s on 4 vCPUs (AMD EPYC).", "r²SCAN+SOC single point with band energies (6 atoms, 120 k-points, with a search for the band edges over many further k-points): 10 s on 16 vCPUs (AMD EPYC).", "Together these used 6.9 vCPU-minutes."]}}